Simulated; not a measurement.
{"formula": "Ag2MnF6", "space_group": "P4_2/mnm", "property": "dielectric response", "method": {"name": "r²SCAN+U (U = 1.7 eV on Mn) finite displacements for the vibrations and the Born charges, by forces and Berry phases, and HSE06 perturbation theory for the electronic permittivity, at 0 K, in its magnetic order", "program": "dft", "known_error": "In our tests of this method on magnetic insulators in which HSE06 gave a value, most of them with a U, the electronic permittivity was typically 5% from the measured one (12 crystals, whose mean errors reached 10%), and the static one typically 7% (15, many measured at room temperature, whose mean errors reached 21%)."}, "notes": ["Perturbation theory here doesn't take r²SCAN with spin, so the electronic permittivity is HSE06's, on the same structure.", "The indices and the reflectance, at normal incidence, hold well below the gap and above the vibrations, and the polarisability is by Clausius and Mossotti's relation. A single permittivity is a mean over directions, and the single index and the reflectance follow from the mean electronic permittivity. The principal indices are listed lowest first, and the birefringence is their spread.", "Tensors have x along a and y in the plane of a and b, and a Born tensor is that of the atom at its site's listed position, with a row for each direction of the field. An element's sites are numbered in the structure's order.", "The listed frequencies are harmonic, at Γ and transverse, with each degenerate set given once, and a negative one is imaginary. Stability away from Γ wasn't calculated.", "The remaining notes are on the crystal's structure and ground state.", "In our tests on five chlorides and bromides, the gap in r²SCAN with a U was up to 1.5 eV too narrow. We have tested no fluoride, whose gap may be several eV too narrow.", "r²SCAN+U can choose the wrong magnetic order, or give one to a crystal that really has none."], "caution": "Some of these results are doubtful; see the notes after them.", "values": {"static_permittivity": 6.02, "electronic_permittivity": 3.21, "ionic_permittivity": 2.81, "refractive_index": 1.79, "principal_refractive_indices": [1.753, 1.811, 1.811], "birefringence": 0.059, "reflectance_below_the_gap": 0.08, "electronic_polarisability_Å3_per_formula_unit": 13.3, "static_permittivity_tensor": [[5.99, 0, 0], [0, 5.99, 0], [0, 0, 6.08]], "electronic_permittivity_tensor": [[3.28, 0, 0], [0, 3.28, 0], [0, 0, 3.07]], "born_charges_e": [{"site": "Ag", "mean": 1.3, "tensor": [[1.19, -0.01, 0], [-0.01, 1.19, 0], [0, 0, 1.52]]}, {"site": "Mn", "mean": 3.67, "tensor": [[3.73, 0.48, 0], [0.48, 3.73, 0], [0, 0, 3.54]]}, {"site": "F1", "mean": -1.06, "tensor": [[-1.37, -0.91, 0], [-0.91, -1.37, 0], [0, 0, -0.44]]}, {"site": "F2", "mean": -1.04, "tensor": [[-0.84, -0.39, -0.56], [-0.39, -0.84, -0.56], [-0.34, -0.34, -1.43]]}], "infrared_active_frequencies_cm-1": [34, 104, 140, 149, 222, 252, 290, 310, 335, 560, 562, 575], "permittivity_that_each_adds": [0.03, 0.87, 0.3, 0.7, 0.01, 0.03, 0.0, 0.0, 0.05, 0.23, 0.49, 0.1], "other_optical_frequencies_cm-1": [-27, -12, 21, 72, 79, 108, 115, 120, 138, 165, 195, 198, 255, 262, 264, 277, 298, 316, 328, 454, 458, 462, 503, 505, 614], "highest_polar_longitudinal_frequency_cm-1": 638}, "structure": {"cell": {"a": 5.097, "c": 10.117}, "sites": [["Ag", "4e", 0, 0, 0.3409], ["Mn", "2a", 0, 0, 0], ["F", "4f", 0.2529, 0.2529, 0], ["F", "8j", 0.3241, 0.3241, 0.369]], "relaxed_in": "r²SCAN+U (U = 1.7 eV on Mn)", "starting_structure": "a calculated one from the Alexandria database"}, "ground_state": {"method": "r²SCAN+U", "program": "dft", "energy_above_hull_meV_per_atom": 0, "magnetic_order": "ferromagnetic"}, "notes_on_the_results": {"notes": ["Of the 2.81 that the ions add to the mean permittivity, 0.87 comes from the vibration at 104 cm⁻¹ (kinetic energy 48% Ag, 42% F and 10% Mn), 0.70 from that at 149 cm⁻¹ (44% Ag, 40% F and 16% Mn) and 0.49 from that at 562 cm⁻¹ (56% F and 44% Mn).", "The lowest optical vibration's kinetic energy is 100% F, and the highest one's 54% F and 46% Mn.", "The lowest frequency is too near zero to tell whether the crystal would distort, since for such a vibration a real one under 29 cm⁻¹ can't be told from an imaginary one.", "By site, the lowest vibration's kinetic energy is 51% F2 and 49% F1.", "Where the gap without exact exchange is narrow or closed, as it is here, HSE06's electronic permittivity can be far off.", "The structure's symmetry forbids piezoelectricity.", "For comparison, the crystal was relaxed again and calculated wholly in PBEsol, with a U of 3.9 eV on Mn. Its volume there is 1.4% smaller. Its gap on the k-mesh is then 0.65 eV. That gives a mean electronic permittivity of 7.21 and a static one of 9.92, with the lowest vibration at 29 cm⁻¹. That relaxation, and any run in PBEsol with phonons or Berry phases, count in this record's times, but not in its values."]}, "run_times": {"this_property": ["r²SCAN+U finite-difference Γ-point phonons with their ground state (18 atoms, 100 k-points, spin-polarised): 3.6 min on 16 vCPUs (Intel Xeon).", "r²SCAN+U single point with Berry-phase polarisation, 13 runs (18 atoms, 256 k-points, spin-polarised): 30 s to 1.7 min each on 16 vCPUs (Intel Xeon), summing to 14 min.", "HSE06 single point (18 atoms, 36 k-points, spin-polarised): 26 s on 16 vCPUs (AMD EPYC).", "HSE06 DFPT permittivity and Born charges with their ground state (18 atoms, 36 k-points, further k-points of its own for the field's response, spin-polarised): 9.7 min on 32 vCPUs (Intel Xeon).", "PBEsol+U single point, 2 runs (18 atoms, spin-polarised): 17 s (75 k-points) and 24 s (144 k-points) on 4 vCPUs (AMD EPYC).", "PBEsol+U relaxation, 2 runs (18 atoms, spin-polarised): 9 s (64 k-points, 2 steps) and 15 s (75 k-points, 7 steps) on 16 vCPUs (AMD EPYC).", "PBEsol+U single point with band energies, 2 runs (18 atoms, 144 k-points, spin-polarised): 15 s (bands at 72 k-points) and 15 s (bands at 35 k-points) on 16 vCPUs (AMD EPYC).", "PBEsol+U single point with band energies, 2 runs (18 atoms, 144 k-points, spin-polarised): 27 s (bands at 12 k-points) and 34 s (bands at 10 k-points) on 4 vCPUs (AMD EPYC).", "PBEsol+U DFPT Γ-point phonons, permittivity and Born charges with their ground state (18 atoms, 144 k-points, further k-points of its own for the field's response, spin-polarised): 2.4 min on 16 vCPUs (Intel Xeon).", "Together these used 11 vCPU-hours."]}}